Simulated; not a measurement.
{"formula": "NaBe2(BO3)F2", "space_group": "C2", "property": "barrier to an ion's migration", "of": {"ion": "Na", "charge": 1, "mechanism": "vacancy", "path": "the easiest that leads in all three directions"}, "method": {"name": "r²SCAN in a supercell, on paths from nudged elastic bands in the learned potential PET-MAD", "program": "The DFT code, with UPET 0.3.1 and ASE 3.30 for the paths", "known_error": ""}, "notes": ["The barrier is the least energy, above the lowest form of one isolated vacancy, at which the hops that were found join into one network in three directions. The energy to make the vacancy, its binding to other defects, and zero-point motion are left out.", "The supercell has 72 atoms and repeats every 8.7 Å, with the crystal's lattice held. The vacancy is made by removing Na⁺, against a uniform background charge, so no polaron goes with it.", "The potential's own figures come from structures that the learned potential PET-MAD relaxed and DFT didn't. The potential was trained on r²SCAN, and has no notion of charge.", "An element's sites are numbered in the order in which the structure lists them.", "The search follows a limited number of forms and hops, and can miss a lower path.", "Fixed settings of the search for hops, unless a run says otherwise: BFGS relaxes the defect's forms to 0.015 eV/Å or for 150 steps, whichever comes first. Each hop is first relaxed halfway along, in up to 5 of the roomiest ways past the atoms in between. Only hops that may bear on a barrier, and a few more, get a band, by one of those ways. Another way gets one only if its middle lies below that band's top, so a lower way can be missed. A band starts with 5 to 9 images between its ends, and has springs of 1 eV/Å² and the improved tangent. FIRE moves it to 0.3 eV/Å or for 25 steps, and then, with its top image climbing and looser limits for the others, to 0.04 eV/Å or for 80 steps. A band that passes a resting place is split there. A top image that hasn't settled is then moved on its own, by BFGS. A hop is given up if its ends relax to other places, if over 0.12 eV/Å is left on its top image, or if an atom jumps over 2.2 Å between images. In a larger cell BFGS relaxes each form and saddle to 0.01 eV/Å or for 110 steps, with a saddle kept from moving along its unstable mode, or along its band if none is found. It counts as lost there if its fastest atom's distance to one of its 4 nearest neighbours changes by over 0.3 Å. Any band still running 120 minutes into the search is stopped, and so is any relaxation at 180 minutes.", "Fixed settings of the denser bands in PET-MAD: up to 12 hops that still have no saddle, and may decide the easiest path or the barrier that was asked for, get such bands from two starts, and keep the lower. Those have 7 to 35 images between their ends, whatever number the run has set, and springs of 5 eV/Å². FIRE moves them whole for up to 250 steps, and only then do their top images climb, by BFGS. They are given up 220 minutes into the search, and in this potential the search's other two limits on time are 180 minutes longer than usual.", "Fixed settings of DFT's correction of a hop: it takes up to 10 quasi-Newton steps, which start from the potential's force constants and move no atom over 0.2 Å. They end once the next is predicted to change the energy by under 0.02 eV, or 0.06 after the last that is allowed, and that change is added. A saddle whose first forces reach 0.15 eV/Å (rms) is also tested by a step off it, if any step is left.", "The remaining notes are on the crystal's structure and ground state.", "The gap in r²SCAN is typically 20 to 30% too narrow, by our tests."], "caution": "Some of these results are doubtful; see the notes after them.", "structure": {"cell": {"a": 12.523, "b": 8.674, "c": 7.582, "beta": 113.76}, "sites": [["Na", "2a", 0, 0, 0], ["Na", "2a", 0, 0.3972, 0], ["Na", "2b", 0, 0.263, 0.5], ["Na", "2b", 0, 0.8555, 0.5], ["Be", "4c", 0.1805, 0.4866, 0.7985], ["Be", "4c", 0.188, 0.7652, 0.3004], ["Be", "4c", 0.2163, 0.0172, 0.8048], ["Be", "4c", 0.2237, 0.2348, 0.3047], ["B", "4c", 0.2104, 0.7539, 0.9749], ["B", "4c", 0.2258, 0.4958, 0.4844], ["O", "4c", 0.1993, 0.6751, 0.8118], ["O", "4c", 0.2048, 0.6739, 0.1268], ["O", "4c", 0.2205, 0.4139, 0.6354], ["O", "4c", 0.2244, 0.6529, 0.4859], ["O", "4c", 0.2328, 0.9099, 0.991], ["O", "4c", 0.2381, 0.4198, 0.3351], ["F", "4c", 0.0543, 0.4416, 0.7532], ["F", "4c", 0.0642, 0.8259, 0.247], ["F", "4c", 0.0888, 0.0594, 0.6938], ["F", "4c", 0.0963, 0.196, 0.1872]], "relaxed_in": "r²SCAN", "starting_structure": "a measured one from the Crystallography Open Database"}, "values": {"barrier_in_all_three_directions_eV": 4.5, "hops_calculated_in_DFT": [{"between": "Na4 and Na2", "length_Å": 5.88, "saddle_above_the_lowest_form_eV": 4.5}], "energy_above_the_lowest_form_eV": {"Na4": 0.0, "Na2": 0.12}, "neighbours_of_the_moving_ion": {"at_the_limiting_saddle": "4 O at 2.14 to 2.38 Å and 2 F at 2.37 to 2.55 Å", "nearest_other_atom_there": "Be at 2.39 Å", "nearest_O_when_it_is_on_its_lattice_site": "6 at 3.05 to 3.36 Å"}, "by_the_learned_potential_alone": {"barrier_in_all_three_directions_without_size_correction_eV": 4.43, "energies_along_the_limiting_hop_without_size_correction_eV": [0.0, 0.45, 1.85, 3.47, 4.19, 4.43, 3.79, 2.8, 1.05, 0.54, 0.1], "limiting_hop_bows_by_Å": 0.8}}, "ground_state": {"method": "r²SCAN", "program": "dft", "energy_above_hull_meV_per_atom": 6, "magnetic_order": "none"}, "notes_on_the_results": {"notes": ["In PET-MAD the perfect supercell is slightly unstable: relaxed from small random shifts, its atoms end up to 0.35 Å from their sites, and its energy falls by 0.6 meV per atom, or 0.05 eV in all. The hops are those of the distorted supercell, with one of each kind standing for the rest.", "As the potential relaxes it in this supercell, without DFT, the vacancy is lowest at Na4. It is 0.10 eV higher at Na2, 0.40 eV higher at Na3 and 0.50 eV higher at Na1.", "For the other form, DFT's energy is that of a structure which the potential relaxed and DFT didn't, since DFT's forces on it were already small. The path also needs 2 other kinds of hop, with lower saddles, which this calculation left to the potential. The search tries no hop longer than 6.2 Å, and the 4.50 eV hop is nearly that long, so it may have missed a lower path.", "The barrier isn't corrected for the strain between the defect and its periodic copies, which is often worth 0.1 eV. The potential's correction, from a cell of 288 atoms (15.2 Å), wasn't applied, since not every form and saddle could be followed into that cell.", "On the potential's vacancy and saddle, r²SCAN found forces of 0.08 eV/Å (rms). Relaxing them in r²SCAN moved atoms by up to 0.10 Å. That took 1 step for the vacancy and 1 step for the saddle.", "Of 10 candidate hops, the potential has a finished band for each. With no correction for the cell's size, it has the limiting hop's top at 4.43 eV. The lowest hops that this calculation left to the potential are one from Na4 to Na3, of 3.53 Å along b, with its top at 0.69 eV; one from Na2 to Na3, of 3.97 Å in the bc plane, at 0.80 eV; one from Na2 to Na1, of 3.45 Å along b, at 0.83 eV.", "The easiest path, which crosses the crystal along c, takes 0.71 eV with a size correction, by a calculation that rests partly on structures which only the potential relaxed.", "The saddle that limits the potential's easiest path in the larger cell lies there at 0.73 eV, against 0.88 eV in the supercell, so the cell's size may matter more than usual. The potential's own barrier is rough, as any over 3 eV is, since a potential learns few cells that are so squeezed.", "In the supercell the potential has 0.88 eV for the saddle that limits its own easiest path, and on the same structures, with no atom moved, a second potential, PET-OMat, has 0.95 eV."]}, "run_times": {"this_property": ["The learned potential PET-MAD, relaxations and nudged elastic bands for a vacancy's hops, then single points of the smaller cell in PET-OMat (71 atoms, at least 10 paths, minima and saddles relaxed again with 287 atoms): 69 min on 16 vCPUs (AMD EPYC).", "The learned potential PET-MAD, finite-difference Hessian to precondition DFT's steps, 3 runs (71 atoms): 42 to 59 s each on 4 vCPUs, summing to 2.6 min.", "r²SCAN single point, 5 runs (71 atoms, 1 k-point, charged cell): 11 to 19 s each on 4 vCPUs (Intel Xeon), summing to 74 s.", "Together these used 19 vCPU-hours."]}}